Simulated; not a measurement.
{"formula": "ZrIn2", "space_group": "Cmmm", "property": "orbital make-up of the electronic states", "method": {"name": "r²SCAN, with Löwdin's projections of the states", "program": "our DFT code", "known_error": "In our tests on 61 crystals, our DFT code and VASP agreed within 0.05 eV on a centre and 1 point on a share nine times in ten, but another choice of orbitals often changes a share by 10 to 60% of itself, and typically moves a centre by 0.1 eV, or by 0.3 for an early metal's d and 0.7 for a metal's p."}, "notes": ["Our DFT code projects the states on free atoms' orbitals, made orthogonal by Löwdin's method, and our own script averages over energy, so counts and shares are approximate.", "A shell's centre is the mean energy of the middle 80% of its filled states, over all its element's atoms, and its marks are the means around their 10% and 90% points. Its count includes its share of the bonds, so a formally empty shell has one too.", "Energies are from the Fermi level, and states are counted down to −17 eV. A shell may have gaps between its marks, so its centre is a mean and needn't be a level. Weight in a distant band can pull a mark far out, and the centre too.", "Densities of states are of both spins, and are converged to about 5%, except beside narrow peaks and in dips. Those at the Fermi level are averaged over about 0.1 eV, so beside a steep edge they take in its tail.", "The rest of the states lies in shells that aren't named, such as most elements' outer s, or in no orbital, as between the atoms. Most metals' empty p shells aren't projected on, so their neighbours' counts and shares take in part of that weight.", "These states are calculated without spin–orbit coupling, which would split In 5p."], "structure": {"cell": {"a": 4.337, "b": 13.712, "c": 4.475}, "sites": [["Zr", "4i", 0, 0.3456, 0], ["In", "2a", 0, 0, 0], ["In", "2c", 0.5, 0, 0.5], ["In", "4j", 0, 0.1762, 0.5]], "relaxed_in": "r²SCAN", "starting_structure": "a calculated one from the Alexandria database"}, "values": {"filled_shells": {"Zr 4d": {"electrons_per_atom": 3.2, "centre_eV": -1.84, "lower_mark_eV": -5.2, "upper_mark_eV": -0.4}, "In 5s": {"electrons_per_atom": 1.1, "centre_eV": -5.99, "lower_mark_eV": -8.9, "upper_mark_eV": -2.4}, "In 5p": {"electrons_per_atom": 2.1, "centre_eV": -3.33, "lower_mark_eV": -7.5, "upper_mark_eV": -1.0}}, "states_at_the_fermi_level_per_eV_per_atom": 0.35, "mean_states_per_eV_per_atom_in_ranges_from_the_fermi_level": {"−1.5 to 0 eV": 0.53, "−0.3 to 0 eV": 0.46, "0 to 0.3 eV": 0.29, "0 to 1.5 eV": 0.54}, "shares_at_the_fermi_level_percent": {"Zr 4d": 65, "In 5p": 25, "In 5s": 6, "the rest": 4}, "states_at_the_fermi_level_per_eV_per_atom_of_its_element": {"Zr 4d": 0.7, "In 5s": 0.033, "In 5p": 0.13}}, "ground_state": {"method": "r²SCAN", "program": "our DFT code", "energy_above_hull_meV_per_atom": 0, "magnetic_order": "none"}, "notes_on_the_results": {"notes": ["Within 1.5 eV of the Fermi level the density of states, per eV and atom and averaged over about 0.1 eV, is highest (0.92) at +1.35 eV. Within 1.5 eV of the Fermi level it is lowest (0.24) at +0.30 eV."]}, "run_times": {"this_property": ["Our DFT code, r²SCAN single point with density of states (6 atoms, 648 k-points, 3,840-point k-mesh for the density of states): 21 s on 16 vCPUs (AMD EPYC)."]}}